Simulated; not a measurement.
{"formula": "Rb2K2HgSb2", "space_group": "R-3m", "property": "effective masses", "method": {"name": "r²SCAN+rVV10 without spin–orbit coupling or phonons, as the bare bands' conductivity masses, averaged over each edge's carriers at 300 K", "program": "The DFT code and BoltzTraP2 26.3.1", "known_error": "In our tests against HSE06 with spin–orbit coupling, r²SCAN's mean masses were 8% off for the electrons of 12 semiconductors and 13% off for the holes of nine, which were mostly too light."}, "notes": ["A carrier's mass is the harmonic mean over directions.", "The distance to the next band is the least at one k-point, among the states within 0.1 eV of the edge.", "Spin–orbit coupling on its heavy atoms can change the masses markedly.", "Coordinates of k are in the reciprocal axes of the conventional cell.", "The remaining notes are on the crystal's structure and ground state.", "Without spin–orbit coupling, a narrow gap in r²SCAN+rVV10 of a compound of Sb, Te, Hg or Tl can be too wide as well as too narrow."], "caution": "Some of these results are doubtful; see the notes after them.", "structure": {"cell": {"a": 6.111, "c": 29.489}, "sites": [["Rb", "6c", 0, 0, 0.3818], ["K", "6c", 0, 0, 0.208], ["Hg", "3a", 0, 0, 0], ["Sb", "6c", 0, 0, 0.0902]], "relaxed_in": "r²SCAN+rVV10", "starting_structure": "a calculated one from the Open Quantum Materials Database"}, "values": {"electron_mass_mₑ": 0.27, "electron_masses_by_direction_mₑ": {"in the ab plane": 0.33, "along c": 0.2}, "electron_density_of_states_mass_mₑ": 0.27, "effective_density_of_conduction_states_at_300_K_per_cm3": 3.5e+18, "conduction_bottom_at": "Γ", "distance_to_the_next_conduction_band_eV": 1.18, "hole_mass_mₑ": 2.3, "hole_masses_by_direction_mₑ": {"in the ab plane": 2.1, "along c": 3.1}, "hole_density_of_states_mass_mₑ": 5.5, "effective_density_of_valence_states_at_300_K_per_cm3": 3.3e+20, "valence_top_at": "zone-boundary point k = (0, 0.5, 1)", "distance_to_the_next_valence_band_eV": 0.0}, "ground_state": {"method": "r²SCAN+rVV10", "program": "dft", "energy_above_hull_meV_per_atom": 0, "magnetic_order": "none"}, "notes_on_the_results": {"notes": ["With spin–orbit coupling the valence top is at Γ, so the holes' masses may differ from these."]}, "run_times": {"this_property": ["r²SCAN+rVV10 single point with band energies, 2 runs (7 atoms, 32 k-points): 6 s (bands at 28 k-points) and 9 s (bands at 55 k-points) on 4 vCPUs (AMD EPYC).", "r²SCAN+rVV10 single point with band energies, 4 runs (7 atoms, 32 k-points): from 7 s (bands at 175 k-points) to 13 s (bands at 320 k-points) on 16 vCPUs (AMD EPYC), summing to 38 s.", "BoltzTraP2, band interpolation and Boltzmann transport (7 atoms, 3 bands, 429 irreducible k-points): 14 s on 4 vCPUs (AMD EPYC).", "Together these used 12 vCPU-minutes."]}}